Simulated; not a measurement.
{"formula": "Ta5Fe4Ru", "space_group": "P4/mmm", "property": "magnetic ground state among collinear orders", "method": {"name": "r²SCAN", "program": "dft", "known_error": "On metals of V to Ni other than oxides and halides in our tests, it told rightly whether a magnet has a net moment or is an antiferromagnet in 82 of 96, made strong magnets' net moments 14% too large on average, and gave moments to 13 of 22 that have no magnetic order. Its competing phases and elements may have used any of our builds. Put on one zero, their energies agreed within 0.13 meV per atom in nine of ten, but about one magnetic run in fifty ended in another state."}, "notes": ["The moments are spins alone, and a site's is that within a sphere whose radius is about 0.4 of its atom's shortest bond.", "A label such as Ta1 counts that element's sites, in the structure's order.", "The values with spin–orbit coupling rest on a further run, with no atom moved and the spins started along c. All the others leave it out.", "The polarisation is averaged over about 0.1 eV.", "Moments that are too large can reverse the polarisation's sign, as they do in iron.", "r²SCAN puts the magnetic metals Cr, Fe and Co too low in energy beside many of their compounds, so one that has been made can seem unstable, most of all where that element is among its competing phases.", "In our tests r²SCAN made most magnetic metals' net moments too large, a few by over half. A weak moment can be several times too large, and even a large one may not be real."], "caution": "Some of these results are doubtful; see the notes after them.", "values": {"magnetic_order": "ferromagnetic", "kind_of_order_is_decided_in_this_method": true, "net_moment_μB_per_formula_unit": 4.64, "magnetisation_T": 0.37, "site_moments_μB": {"Ta1": -0.31, "Ta2": -0.27, "Ta3": -0.13, "Fe1": 1.64, "Fe2": 1.78}, "spin_polarisation_at_fermi_level_percent": 62, "with_spin_orbit": {"sizes_of_spin_moments_μB": {"Ta": {"from": 0.14, "to": 0.31}, "Fe": {"from": 1.65, "to": 1.78}}, "net_spin_moment_μB_per_formula_unit": 4.66}, "without_it_on_the_same_k_points": {"sizes_of_spin_moments_μB": {"Ta": {"from": 0.14, "to": 0.31}, "Fe": {"from": 1.64, "to": 1.77}}, "net_spin_moment_μB_per_formula_unit": 4.54}, "list_of_orders": [{"order": "parallel spins", "energy_meV_per_magnetic_atom": 0}, {"order": "spins opposed in none of the Fe1–Fe1 pairs at 3.04 Å, none at 3.08 Å, none of the Fe1–Fe2 pairs at 3.09 Å and all of the Fe2–Fe2 pairs at 6.24 Å", "energy_meV_per_magnetic_atom": 9.7}, {"order": "spins opposed in all of the Fe1–Fe1 pairs at 3.04 Å, none at 3.08 Å, none of the Fe1–Fe2 pairs at 3.09 Å and none of the Fe2–Fe2 pairs at 6.24 Å", "energy_meV_per_magnetic_atom": 13.9}]}, "structure": {"cell": {"a": 3.079, "c": 15.477}, "sites": [["Ta", "1a", 0, 0, 0], ["Ta", "2g", 0, 0, 0.1967], ["Ta", "2g", 0, 0, 0.3934], ["Fe", "2h", 0.5, 0.5, 0.0983], ["Fe", "2h", 0.5, 0.5, 0.2983], ["Ru", "1d", 0.5, 0.5, 0.5]], "relaxed_in": "r²SCAN", "starting_structure": "a calculated one from the Alexandria database"}, "ground_state": {"method": "r²SCAN", "program": "dft", "energy_above_hull_meV_per_atom": 41}, "notes_on_the_results": {"notes": ["By their coarse meshes of k-points, the list's energies can be several meV off.", "The opposed moments on Ta are too small to count in the order's name, and over 0.5 μB they would make it ferrimagnetic.", "This is the lowest state found from 33 collinear starts. The list's distances and energies, per Fe, are from rougher runs with fewer k-points, on the structure relaxed from parallel spins. With the two compared states relaxed and with the full k-points, the best other state lies 7.7 meV per Fe higher. The list leaves out further states, from +20 up."]}}